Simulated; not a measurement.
{"formula": "RbAuBr6", "space_group": "P-1", "property": "band gap", "method": {"name": "HSE06, without phonons or spin–orbit coupling, but for the values that name the coupling", "program": "dft", "known_error": "In our one test on a compound with trivalent Cu, Ag or Au, the mixed-valent AgO, HSE06's gap was a few tenths of an eV narrower than the measured one, though it often overstates other metals' gaps between d levels."}, "notes": ["The change that spin–orbit coupling makes to the gap is from HSE06 made self-consistent with it.", "Coordinates of k are in the reciprocal axes of the conventional cell."], "structure": {"cell": {"a": 5.228, "b": 7.036, "c": 7.678, "alpha": 99.34, "beta": 94.42, "gamma": 107.73}, "sites": [["Rb", "1a", 0, 0, 0], ["Au", "1f", 0.5, 0, 0.5], ["Br", "2i", 0.2057, 0.5699, 0.1041], ["Br", "2i", 0.2793, 0.2366, 0.6384], ["Br", "2i", 0.3891, 0.7965, 0.7301]], "relaxed_in": "r²SCAN+rVV10", "starting_structure": "a guess, made by putting other elements into another crystal's structure, and relaxing or resizing it with learned potentials"}, "values": {"band_gap_eV": 2.07, "gap_type": "indirect", "valence_top_at": "zone-boundary point k = (0.5, 0, −0.5)", "conduction_bottom_at": "zone-boundary point k = (0, 0.5, −0.5)", "least_direct_gap_eV": 2.26, "least_direct_gap_at": "zone-boundary point k = (0.5, −0.5, 0)", "band_gap_with_spin_orbit_eV": 2.05, "least_direct_gap_with_spin_orbit_eV": 2.22}, "ground_state": {"method": "r²SCAN+rVV10", "program": "dft", "energy_above_hull_meV_per_atom": 7, "band_gap_eV": 1.3, "band_gap_with_spin_orbit_eV": 1.29, "magnetic_order": "none"}, "notes_on_the_results": {"notes": ["In hindsight, the test on AgO probably shows no error of HSE06's."]}, "run_times": {"this_property": ["HSE06 single point with band energies, 2 runs (8 atoms): 7 s (18 k-points, bands at 4 k-points) and 15 s (60 k-points, bands at 8 k-points) on 16 vCPUs (AMD EPYC).", "HSE06+SOC single point with band energies (8 atoms, 18 k-points, bands at 4 k-points): 52 s on 16 vCPUs (AMD EPYC).", "Together these used 20 vCPU-minutes."]}}